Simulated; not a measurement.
{"formula": "Na2IrCuH6", "space_group": "P-3m1", "property": "effective masses", "method": {"name": "r²SCAN without spin–orbit coupling or phonons, as the bare bands' conductivity masses, averaged over each edge's carriers at 300 K", "program": "The DFT code and BoltzTraP2 26.3.1", "known_error": "We have no test on the edges of a gap that may lie between d levels, whose masses depend strongly on the functional."}, "notes": ["A carrier's mass is the harmonic mean over directions.", "The distance to the next band is the least at one k-point, among the states within 0.1 eV of the edge.", "Spin–orbit coupling on its heavy atoms can change the masses markedly.", "Spin–orbit coupling splits a degenerate valence top, and can make the holes' density-of-states mass lighter.", "The remaining notes are on the crystal's structure and ground state.", "The gap in r²SCAN is typically 20 to 30% too narrow, by our tests."], "structure": {"cell": {"a": 5.141, "c": 4.952}, "sites": [["Na", "2d", "1/3", "2/3", 0.1765], ["Ir", "1a", 0, 0, 0], ["Cu", "1b", 0, 0, 0.5], ["H", "6i", 0.15, 0.85, 0.7938]], "relaxed_in": "r²SCAN", "starting_structure": "a calculated one from the Alexandria database"}, "values": {"electron_mass_mₑ": 0.54, "electron_masses_by_direction_mₑ": {"in the ab plane": 0.63, "along c": 0.43}, "electron_density_of_states_mass_mₑ": 1.2, "effective_density_of_conduction_states_at_300_K_per_cm3": 3.2e+19, "conduction_bottom_at": "L", "distance_to_the_next_conduction_band_eV": 1.43, "hole_mass_mₑ": 1.6, "hole_masses_by_direction_mₑ": {"in the ab plane": 2.9, "along c": 0.86}, "hole_density_of_states_mass_mₑ": 3.1, "effective_density_of_valence_states_at_300_K_per_cm3": 1.3e+20, "valence_top_at": "A", "distance_to_the_next_valence_band_eV": 0.0}, "ground_state": {"method": "r²SCAN", "program": "dft", "energy_above_hull_meV_per_atom": 38, "magnetic_order": "none"}, "notes_on_the_results": {"notes": ["Two bands meet at the valence top, to within 5 meV."]}, "run_times": {"this_property": ["r²SCAN single point with band energies, 2 runs (10 atoms, 5×5×5 k-mesh): 10 s (bands at 70 k-points) and 11 s (bands at 182 k-points) on 4 vCPUs (Intel Xeon).", "r²SCAN single point with band energies, 3 runs (10 atoms, 5×5×5 k-mesh): from 3 s (bands at 320 k-points) to 7 s (bands at 244 k-points) on 16 vCPUs, summing to 15 s.", "BoltzTraP2, band interpolation and Boltzmann transport (10 atoms, 3 bands, 456 irreducible k-points): 9 s on 4 vCPUs (AMD EPYC).", "Together these used 6.0 vCPU-minutes."]}}